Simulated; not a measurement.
{"formula": "C9H5N3", "space_group": "P2_1/c", "property": "point defect", "of": {"defect": "S on N's site", "site": ["N", "4e", 0.3769, 0.6653, 0.7168]}, "method": {"name": "r²SCAN+rVV10 supercell at one k-point, searched from several starting structures in PBEsol, relaxed in VASP, given its energies by single points in our DFT code, corrected for its size, and set against HSE06's band edges", "program": "VASP 6.6.1 for the supercells' structures, with our DFT code for their energies, our DFT code for the band edges and the permittivity, and pydefect 0.10.1 for the correction", "known_error": "Twenty donors' levels were 0.15 eV from measured ones on average, but the seven deeper than 0.1 eV were 0.4 off and the worst 1.4; formation energies were 0.5 eV off for Schottky and Frenkel pairs, nearly all in halides, and a like calculation of neutral oxygen vacancies was 0.8 eV off. All those tests but the oxygen vacancies' had VASP's energies for the supercells, and not our DFT code's. The cells weren't relaxed again in our DFT code, which would usually change the energies only slightly. A capture's relaxation and emission peak are more sensitive to that."}, "notes": ["The remaining notes are on the crystal's structure and ground state.", "In a crystal of molecules, the gap in r²SCAN+rVV10 was typically 35 to 45% narrower than by G₀W₀ in our tests."], "caution": "Some of these results are doubtful; see the notes after them.", "structure": {"cell": {"a": 3.74, "b": 18.731, "c": 10.029, "beta": 92.03}, "sites": [["C", "4e", 0.0531, 0.1709, 0.4206], ["C", "4e", 0.1231, 0.1057, 0.4776], ["C", "4e", 0.1654, 0.2346, 0.4849], ["C", "4e", 0.3147, 0.1023, 0.6015], ["C", "4e", 0.3136, 0.6026, 0.6631], ["C", "4e", 0.3532, 0.233, 0.6048], ["C", "4e", 0.3509, 0.028, 0.1642], ["C", "4e", 0.4341, 0.167, 0.6653], ["C", "4e", 0.4354, 0.5389, 0.7265], ["H", "4e", 0.0303, 0.0564, 0.4315], ["H", "4e", 0.0947, 0.6743, 0.1741], ["H", "4e", 0.0989, 0.215, 0.9379], ["H", "4e", 0.1634, 0.6002, 0.5685], ["H", "4e", 0.4412, 0.2183, 0.1543], ["N", "4e", 0.2703, 0.0805, 0.1102], ["N", "4e", 0.3769, 0.6653, 0.7168], ["N", "4e", 0.3819, 0.0381, 0.6582]], "relaxed_in": "r²SCAN+rVV10", "starting_structure": "a measured one from the Crystallography Open Database"}, "values": {"host_band_gap_eV": 3.13, "stable_charges": [1, 0, -1], "transition_levels": [{"charges": "+1/0", "above_valence_band_eV": 1.13, "below_conduction_band_eV": 1.99}, {"charges": "0/-1", "above_valence_band_eV": 3.03, "below_conduction_band_eV": 0.1}], "formation_energy_with_fermi_level_at_valence_band_top_eV": {"+1": 0.04, "0": 1.17, "-1": 4.2}, "formation_energy_with_fermi_level_in_mid_gap_eV": 1.17, "growth_for_these_energies": {"chemical_potentials_from_elements_at_0_K_eV": {"S": -0.34, "N": -0.14}, "in_equilibrium_with": ["the phases into which the crystal would decompose, in its place", "elemental C", "solid NH₃ from the Materials Project", "solid C₃H₆N₆", "solid (NH₄)₂S from OQMD"]}, "unpaired_electrons": {"+1": 0, "0": 1, "-1": 0}, "capture_of_a_carrier": {"charge_before": 1, "captures": "electron", "zero_phonon_line_eV": 2.0, "relaxation_energy_eV": 0.25, "mean_phonon_energy_meV": 119, "huang_rhys_factor": null, "classical_barrier_to_nonradiative_capture_eV": null, "emission_peak_if_radiative_eV": 1.74, "emission_width_at_300_K_eV": 0.41}}, "ground_state": {"method": "r²SCAN+rVV10", "program": "our DFT code", "energy_above_hull_meV_per_atom": 285, "magnetic_order": "none"}, "notes_on_the_results": {"notes": ["Charges from +1 to −1 were calculated, in a supercell of 204 atoms whose images lie 10.8 Å apart. There, at one mean-value k-point, away from Γ, VASP relaxed twelve defect structures with PBEsol, and then, with r²SCAN+rVV10, the best at each charge that the defect held. A relaxation stops, often at its first step in the second functional, once it is predicted to gain under 4 meV more in the first or 8 meV in the second, and that gain is counted. One that runs out of steps may have up to 50 meV left. The size correction (after Kumagai and Oba) uses a static permittivity of 2.7 to 4.3 by axis. Of three sites it is on the one that is lowest at a charge of +1, by 0.20 and 0.41 eV in PBEsol. Its other charges were started only there, and on another site its levels may differ.", "Aligned by the mean electrostatic potential, HSE06's valence-band top lies 0.29 eV below r²SCAN+rVV10's, and its conduction-band bottom 0.39 eV above r²SCAN+rVV10's, whose gap is 2.45 eV with the supercell's settings. Unless it is said below, a deep level stays put while those edges move, so its depth changes by that edge's shift.", "The formation energies and levels are from single points in our DFT code with r²SCAN+rVV10, at the same k-point, on the structures that VASP relaxed: the perfect cell's and the defect's at charges of +1, 0 and −1. The elements' energies are our DFT code's too, as the chemical potentials are. The structures, the spins, the orbitals that decide which states count and the relaxation that follows a capture are VASP's. So are r²SCAN's own gap and band edges above.", "At a charge of +1, it has 2 C at 1.65 to 1.70 Å, where N had 2 C at 1.31 to 1.36 Å, and lies 0.4 Å off the site. At a charge of 0, with one unpaired electron and 55% of the atoms' spin on one N, one C and one S, it has 2 C at 1.69 to 1.73 Å, where N had 2 C at 1.31 to 1.36 Å, and lies 0.3 Å off the site. At a charge of −1, it has 2 C at 1.71 to 1.75 Å, where N had 2 C at 1.31 to 1.36 Å, and lies 0.3 Å off the site.", "By these energies the crystal can't form from H₂ and N₂ at 1000 K and 1 bar (−0.71 eV for H and −1.03 eV for N), so, of the growths that its competing phases allow, the one that needs the least of those gases is taken, whether or not it is the best. These energies put the crystal 285 meV per atom above its competing phases of other formulas, so it is taken as level with them, which narrows the chemical potentials' range or fixes them.", "At a charge of +1 the defect can capture an electron from the conduction-band bottom, which frees 2.00 eV. The atoms then move, by 1.7 amu^½ Å in mass-weighted distance, and give 0.25 eV to phonons, so the emission peaks at 1.74 eV. Of that relaxation, 0.07 eV is the correction for the cell's size, mostly for the ions' polarisation beyond it. The motion and its forces are only those within the cell. By the forces that set off that motion, the phonons' mean energy is 119 meV. That makes the band 0.41 eV wide at half its height in the cold, and 0.41 eV at 300 K. The classical barrier to capture and the Huang–Rhys factor are too sensitive to the small forces that were left on the initial structure to be given. Any error in HSE06's gap passes into these energies. Stiff modes rule the phonons' mean energy, and far softer ones the atoms' motion, so a Huang–Rhys factor made from that energy couldn't be trusted. In our tests in GaN, this method's emission peaks were 0.15 to 0.9 eV too low.", "No growth is in equilibrium with so unstable a crystal. Its own atoms' chemical potentials are on average 0.28 eV higher than those that are used, and one element's may be many times that, which would shift the formation energies, but not the levels. The supercell's shape and volume were held, and the strain around this S reaches its images, so the formation energies may be too high or too low.", "The level (0/−1) lies inside r²SCAN's own conduction band, and would leave the gap if it moved with that edge to HSE06's. The level (0/−1) lies so near the conduction-band bottom that the charge −1 may not be stable. Only the nearest neighbours are listed, so longer bonds may be left out. HSE06 often makes so wide a gap too narrow, by a few tenths of an eV or, in the widest, by over 2 eV, so levels may lie further from one edge or both than is given, and one just inside the true gap may be missed. The edges' error also passes into the formation energies of charged states, and of those with a shallow or localised carrier."]}, "run_times": {"this_property": ["Our DFT code, r²SCAN single point, 2 runs (68 atoms): 14 s (16 k-points) and 38 s (54 k-points) on 16 vCPUs (Intel Xeon).", "Our DFT code, r²SCAN single point with band energies, 3 runs (68 atoms): from 13 s (28 k-points, bands at 4 k-points) to 19 s (16 k-points, bands at 12 k-points) on 16 vCPUs, summing to 49 s.", "Our DFT code, HSE06 single point with band energies (68 atoms, 12 k-points, bands at 2 k-points): 5.1 min on 32 vCPUs (Intel Xeon).", "Our DFT code, r²SCAN DFPT Γ-point phonons, permittivity and Born charges with their ground state (68 atoms, 20 k-points, further k-points of its own for the field's response): 2.5 min on 16 vCPUs (AMD EPYC).", "pydefect, finite-size charge corrections, 13 runs: 2 to 5 s each on 4 vCPUs, summing to 45 s.", "Our DFT code, r²SCAN+rVV10 single point, 4 runs (204 atoms, 1 k-point): from 64 s to 3.2 min (spin-polarised) on 4 vCPUs (Intel Xeon), summing to 9.4 min.", "Our DFT code, r²SCAN+rVV10 single point with band energies (68 atoms, 28 k-points, bands at 4 k-points): 81 s on 4 vCPUs (Intel Xeon).", "Its runs, timed or not, include those on the perfect crystal, and any on an element, but not those behind its hull of competing phases."]}}